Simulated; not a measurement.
{"formula": "Na3MnNp2N6", "space_group": "C2/m", "property": "altermagnetism and spin splitting", "method": {"name": "r²SCAN", "program": "dft", "known_error": "Its classing of a given order agreed with a second analysis for all 137 antiferromagnets in our tests, so it is as sure as the calculated order and structure."}, "notes": ["The values leave out spin–orbit coupling.", "The remaining notes are on the crystal's structure and ground state.", "One of its competing phases is an azide, and r²SCAN makes azides too stable beside N₂. So an azide can seem stable though the real one would release energy by giving off N₂.", "A partly filled 5f shell has several states in r²SCAN, and a calculation can end in one that is up to 0.1 eV per atom above the lowest, with another gap and another ranking of the magnetic orders.", "The moments on neptunium are the spins alone, without the orbital moment, which opposes the spin and is usually as large or larger. The real moments on neptunium, and their order, may be quite different, or they may vanish.", "r²SCAN puts the filled 5f levels of neptunium too high and the empty ones too low, so the real gap may be much wider than r²SCAN's.", "r²SCAN can choose the wrong magnetic order, or give one to a crystal that really has none."], "values": {"is_altermagnet": false, "largest_spin_moment_within_a_sphere_μB": 3.32}, "structure": {"cell": {"a": 5.514, "b": 10.4, "c": 5.786, "beta": 105.08}, "sites": [["Na", "2a", 0, 0, 0], ["Na", "4g", 0, 0.3434, 0], ["Mn", "2d", 0, 0.5, 0.5], ["Np", "4h", 0, 0.1636, 0.5], ["N", "4i", 0.239, 0, 0.6832], ["N", "8j", 0.2453, 0.1683, 0.3052]], "relaxed_in": "r²SCAN", "starting_structure": "a calculated one from the Alexandria database"}, "ground_state": {"method": "r²SCAN", "program": "dft", "energy_above_hull_meV_per_atom": 27, "magnetic_order": "antiferromagnetic"}, "notes_on_the_results": {"notes": ["In the calculated order, spins are parallel out to 3.24 Å, and opposed in all of the Np–Np pairs at 3.29 Å and in none at 3.40 Å. The real crystal's pattern can be another.", "It isn't an altermagnet, since a translation takes one spin's atoms to the other's, which makes the two spins' bands the same at every k-point. None of the orders that were searched is one."]}}